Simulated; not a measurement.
{"formula": "Cu2CdO4", "space_group": "I4_1/a", "property": "band gap", "method": {"name": "HSE06, without phonons or spin–orbit coupling, but for the values that name the coupling", "program": "dft", "known_error": "In our one test on a compound with trivalent Cu, Ag or Au, the mixed-valent AgO, HSE06's gap was a few tenths of an eV narrower than the measured one, though it often overstates other metals' gaps between d levels."}, "notes": ["If this gap lies between the filled and the empty d levels of Cu, HSE06 may overstate it, since in pyrite it sets such levels over 1 eV farther apart than GW does (Zhang and Jiang, 2021, Front. Chem. 9, 747972)."], "structure": {"origin_choice": 2, "cell": {"a": 5.648, "c": 9.358}, "sites": [["Cu", "8c", 0, 0, 0], ["Cd", "4b", 0, 0.25, 0.625], ["O", "16f", 0.1424, 0.0284, 0.8252]], "relaxed_in": "r²SCAN", "starting_structure": "a calculated one from the Materials Project"}, "values": {"band_gap_eV": 1.76, "gap_type": "direct", "valence_top_at": "Γ", "conduction_bottom_at": "Γ", "least_direct_gap_eV": 1.76, "band_gap_with_spin_orbit_eV": 1.76}, "ground_state": {"method": "r²SCAN", "program": "dft", "energy_above_hull_meV_per_atom": 0, "band_gap_eV": 0.6, "magnetic_order": "none"}, "notes_on_the_results": {"notes": ["Spin–orbit coupling doesn't change the gap in r²SCAN on this structure, and so is taken not to change HSE06's.", "In hindsight, the test on AgO probably shows no error of HSE06's."]}, "run_times": {"this_property": ["HSE06 single point with band energies (14 atoms, 5×5×5 k-mesh, bands at 1 k-point): 57 s on 16 vCPUs (AMD EPYC).", "r²SCAN+SOC single point with band energies (14 atoms, 5×5×5 k-mesh, with a search for the band edges): 47 s on 16 vCPUs (AMD EPYC).", "Together these used 28 vCPU-minutes.", "Of these, the runs added for a study of the band edges with spin–orbit coupling used 13 vCPU-minutes."]}}